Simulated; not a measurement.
{"property": "hyperfine couplings of a paramagnetic defect, as ESR and ENDOR would see them", "host": "α-Al₂O₃", "formula": "Al2O3", "defect": "an interstitial Au", "symbol": "Au_i", "charge": 0, "spin_S": "1/2", "method": "Every coupling is calculated by DFT, and not measured, in the plane-wave PAW program VASP 6.6.1 (a patched build), with the tensors as in Szász, Hornos, Marsman and Gali (Phys. Rev. B 88, 075202). Each is under its method's name: the screened hybrid HSE06; DD-PBE0, an unscreened hybrid with a share of 1/ε∞ = 0.322 of exact exchange (with ε∞ from r²SCAN in our DFT code); the meta-GGA r²SCAN; or the GGA PBEsol. With less exact exchange a trapped carrier tends to spread further. The cell has 190 sites, on r²SCAN's lattice from our DFT code, with the Γ point alone, a cutoff of 400 eV and the PAW files Al_GW, Au and O. The starting structure and the spin came from an earlier search over sites, shapes and spins, in r²SCAN and HSE06 in our DFT code. HSE06 relaxed it at that spin, aiming at forces under 0.05 eV/Å. Each method was then made self-consistent at that one structure and spin, from HSE06's orbitals. The contact term includes VASP's perturbative term for the core's polarisation at Au and O, which VASP finds with a GGA's potential in every method. It leaves out the frozen core's polarisation at Al. No quadrupole coupling is given for Au, as the field gradient there depends too much on the PAW file or on spin–orbit coupling. The calculation is scalar-relativistic, with no spin–orbit coupling, and so has no g shift and no orbital term. It has no vibrations either. Nuclear spins, moments and abundances are from EasySpin's table, after Stone (IAEA INDC(NDS)-0658 and 0650).", "lab_check": "For transition-metal guests' own nuclei, the method missed its check against 28 measured couplings: HSE06's median error in a coupling's size was 39%, with 8 within 30%. DD-PBE0's was 39%, r²SCAN's 51% and PBEsol's 48%. Even the 16 d³ and d⁵ ions of V to Fe, which have little orbital moment, were all too small in size in HSE06, by 30 to 57%. The 5 d⁷ and d⁸ ions of Co, Ni and Cu, whose orbital term is left out, were all too large, by 15 to 216%. For nuclei other than transition-metal guests' own, the method passed its check against 73 measured couplings of 45 centres: HSE06's median error in a coupling's size was 7%, with 65 within 30%. DD-PBE0's was 7%, r²SCAN's 10% and PBEsol's 19%. HSE06's median error in 16 measured quadrupole couplings' sizes was 8%, and 58 of 71 centres had the point group of their source's model. Signs weren't checked, and many of the measured values were read from abstracts or from others' tables. Another 8 measured centres have no finished calculation.", "known_error": "In tests in HSE06 on a few centres, the largest coupling of the atom with the most spin changed by up to 7% in a cell twice as large (5 centres, in SiC, AlN, Si₃N₄ and HfO₂), by up to 3% with a higher cutoff and finer grids (9 centres), and by under 1% when relaxed further (10). In the first two of those tests, weaker couplings changed by up to 11% and 6%. All of those were at the Γ point. For five more centres in smaller cells of InGaZnO₄, In₂O₃ and ZnO, three of them at a mean-value point, the higher cutoff and finer grids changed none by over 4%. In narrower gaps the spin reaches further, and the errors are larger: for Se⁺ in Si, in PBEsol, 512 sites on a mesh changed the nearest Si's coupling by about 20%, and a weaker one by over a factor of two. Each PAW file was tested on a few small radicals or free ions, against all-electron X2C in PySCF in the same functional, with the coupling's operator by our own code. Each isotope below has VASP's error in a for the worst test with s-like spin, and for the worst with pure p or d spin, whose a comes from polarisation alone, where there was such a test. Those errors are percentages of the all-electron HSE06 value, and a positive one lies on the side away from zero. With p or d spin, much of r²SCAN's and PBEsol's difference from HSE06 in a is this error in the core's treatment, so b and the atoms' spins compare the functionals more fairly. The field gradients weren't tested in that way. Quadrupole couplings of B, Zn, Ga, Ge and In may be somewhat off. Searching 47 defects again, with three times the random moves, found a state that was over 0.1 eV lower at 5 of their 154 stable charges (3%), all in oxides.", "definitions": "Couplings are for H = S·A·I, with the state's whole spin S, and include the sign of the isotope's magnetic moment. The isotropic part a is the contact term. The axial part b is half of the dipolar principal value of largest size, so an axial tensor has a + 2b along its axis and a − b across it. At g = 2, 28.0 MHz splits a line by 1 mT. Vzz is the electric field gradient's principal value of largest size, and η is |Vxx − Vyy|/|Vzz|. In the methods other than HSE06, b and Vzz are from the principal values whose axes lie nearest to HSE06's. An atom's spin is the net spin, in electrons, of all the space that is nearer to it than to any other atom, so a vacancy's is shared among its neighbours. The parts by angular momentum are those within its PAW sphere, which misses much of a diffuse orbital and can take in some of a neighbour's. Places are in Å from the defect's middle. They and the axes are in the Cartesian frame of the primitive cell below. A small v is a vacancy.", "notes": ["In the search this charge was never the lowest, at any Fermi level in the gap, so it would be seen only out of equilibrium, as after light or irradiation.", "The quadrupole coupling of Al may be somewhat too small, through its PAW file."], "structure_in_HSE06": {"in_words": "One Au lies between the sites, with 7 O at 2.13 to 2.68 Å and 4 Al at 2.28 to 2.41 Å. Of the host's other atoms, these have drawn apart: Al–O from 1.97 to 2.65 Å, Al–O from 1.97 to 2.66 Å and O–Al from 1.86 to 2.51 Å.", "atoms_as_element_x_y_z_spin": ["Au 0.00 0.00 0.00 0.24", "O 0.47 1.14 1.74 0.13", "O 1.75 -0.73 -1.09 0.13", "O -1.45 0.93 -1.41 0.14", "Al -0.53 -0.64 -2.13 0.06", "Al -0.37 -0.58 2.27 0.01", "Al -0.31 2.33 0.52 0.04", "Al 2.25 0.85 -0.22 0.04", "O -2.07 -0.51 1.28 0.03", "O 0.44 -2.12 1.23 0.03"]}, "spin_on_all_atoms_by_element": {"HSE06": {"Al": 0.17, "Au": 0.24, "O": 0.59}, "DD-PBE0": {"Al": 0.17, "Au": 0.24, "O": 0.59}, "r²SCAN": {"Al": 0.17, "Au": 0.23, "O": 0.6}, "PBEsol": {"Al": 0.17, "Au": 0.23, "O": 0.61}}, "isotopes": {"¹⁹⁷Au": {"I": "3/2", "γ/2π_MHz/T": 0.741, "Q_barn": 0.547, "natural_abundance_percent": 100.0, "tests_on_radicals": {"with pure d spin": {"all_electron_a_in_HSE06_MHz": -179, "VASP's_error_percent": {"HSE06": -9, "PBEsol": 14}}, "with s-like spin": {"all_electron_a_in_HSE06_MHz": 2786, "VASP's_error_percent": {"HSE06": 5, "r²SCAN": 8, "PBEsol": 12}}, "VASP's_error_in_b_in_HSE06_percent": 25}}, "¹⁷O": {"I": "5/2", "γ/2π_MHz/T": -5.774, "Q_barn": -0.0256, "natural_abundance_percent": 0.038, "tests_on_radicals": {"with s-like spin": {"all_electron_a_in_HSE06_MHz": -275, "VASP's_error_percent": {"HSE06": 3, "r²SCAN": 15, "PBEsol": 6}}, "with pure p spin": {"all_electron_a_in_HSE06_MHz": -58.8, "VASP's_error_percent": {"HSE06": 5, "r²SCAN": 69, "PBEsol": 19}}, "VASP's_error_in_b_in_HSE06_percent": 2}}, "²⁷Al": {"I": "5/2", "γ/2π_MHz/T": 11.103, "Q_barn": 0.1466, "natural_abundance_percent": 100.0, "tests_on_radicals": {"with s-like spin": {"all_electron_a_in_HSE06_MHz": 640, "VASP's_error_percent": {"HSE06": -1, "r²SCAN": -5, "PBEsol": 0}}, "with pure p spin": {"all_electron_a_in_HSE06_MHz": -118, "VASP's_error_percent": {"HSE06": 4, "r²SCAN": 11, "PBEsol": -4}}, "VASP's_error_in_b_in_HSE06_percent": 0}}}, "about_the_shells": "No symmetry was imposed on the runs. The approximate point group has those of the crystal's operations that keep the nearby atoms within 0.07 Å (0.2 Å in a flexible network, if its bonds match), and the main spins and their couplings within 15%, in HSE06 or on a mesh if one was run. Spins and tensors are averaged over it, since the supercell and its k-point often have less symmetry than the defect. Where they split like nuclei by more than that, the group found is too low. A shell is the nuclei of one element that lie about as far from the defect's middle and whose principal values match within about 5% of the largest, by symmetry or by chance. Its values are their mean, and its place, neighbours and axis are those of one of them. Only the defect's own atoms, those with the most spin and the most strongly coupled are given, and none that lies nearly as close to the defect's image in the next cell. The values are for one frozen structure, whose spin can be gathered on fewer atoms than ESR finds. A real centre that hops or tunnels between like distortions shows their average, and one on another of the host's sites may differ.", "approximate_point_group": "C1", "shells": [{"nucleus": "¹⁹⁷Au", "count": 1, "role": "the defect's own and the one with the most spin in HSE06", "place_Å": "0.00 0.00 0.00", "neighbours": "3 O at 2.13 to 2.23 Å and 4 Al at 2.28 to 2.41 Å", "spin_on_each_atom": {"HSE06": 0.239, "DD-PBE0": 0.241, "r²SCAN": 0.229, "PBEsol": 0.227}, "spin_in_its_sphere_in_HSE06": {"s": 0.261, "p": -0.007, "d": -0.007}, "isotropic_a_MHz": {"HSE06": 1859, "DD-PBE0": 1886, "r²SCAN": 1906, "PBEsol": 1706}, "core's_part_of_a_in_HSE06_MHz": 10.7, "axial_b_MHz": {"HSE06": 2.44, "DD-PBE0": 2.73, "r²SCAN": 2.05, "PBEsol": 1.46}, "principal_values_in_HSE06_MHz": [1864, 1858, 1856]}, {"nucleus": "¹⁷O", "count": 1, "place_Å": "1.75 -0.73 -1.09", "from_the_nearest_atom_with_the_most_spin_Å": 2.19, "neighbours": "3 Al at 1.80 to 1.90 Å and 1 Au at 2.19 Å", "spin_on_each_atom": {"HSE06": 0.128, "DD-PBE0": 0.128, "r²SCAN": 0.129, "PBEsol": 0.126}, "spin_in_its_sphere_in_HSE06": {"s": 0.015, "p": 0.104}, "isotropic_a_MHz": {"HSE06": -137, "DD-PBE0": -141, "r²SCAN": -134, "PBEsol": -120}, "core's_part_of_a_in_HSE06_MHz": 16.1, "axial_b_MHz": {"HSE06": -21.4, "DD-PBE0": -21.6, "r²SCAN": -21.6, "PBEsol": -20.3}, "principal_values_in_HSE06_MHz": [-179, -115, -115], "axis_of_b_in_HSE06": "0.88 -0.31 -0.36", "quadrupole_coupling_eQVzz/h_MHz": {"HSE06": -1.67, "DD-PBE0": -1.67, "r²SCAN": -1.58, "PBEsol": -1.6}, "η_in_HSE06": 0.51}, {"nucleus": "¹⁷O", "count": 1, "place_Å": "0.47 1.14 1.74", "from_the_nearest_atom_with_the_most_spin_Å": 2.13, "neighbours": "3 Al at 1.82 to 1.99 Å and 1 Au at 2.13 Å", "spin_on_each_atom": {"HSE06": 0.131, "DD-PBE0": 0.132, "r²SCAN": 0.132, "PBEsol": 0.127}, "spin_in_its_sphere_in_HSE06": {"s": 0.013, "p": 0.11}, "isotropic_a_MHz": {"HSE06": -110, "DD-PBE0": -114, "r²SCAN": -110, "PBEsol": -97.5}, "core's_part_of_a_in_HSE06_MHz": 17.8, "axial_b_MHz": {"HSE06": -23.0, "DD-PBE0": -23.3, "r²SCAN": -22.6, "PBEsol": -21.3}, "principal_values_in_HSE06_MHz": [-156, -87.3, -87.1], "axis_of_b_in_HSE06": "0.12 0.51 0.85", "quadrupole_coupling_eQVzz/h_MHz": {"HSE06": 2.69, "DD-PBE0": 2.7, "r²SCAN": 2.64, "PBEsol": 2.56}, "η_in_HSE06": 0.38}, {"nucleus": "¹⁷O", "count": 1, "place_Å": "-1.45 0.93 -1.41", "from_the_nearest_atom_with_the_most_spin_Å": 2.23, "neighbours": "3 Al at 1.82 to 1.95 Å and 1 Au at 2.23 Å", "spin_on_each_atom": {"HSE06": 0.145, "DD-PBE0": 0.146, "r²SCAN": 0.145, "PBEsol": 0.139}, "spin_in_its_sphere_in_HSE06": {"s": 0.012, "p": 0.121}, "isotropic_a_MHz": {"HSE06": -106, "DD-PBE0": -111, "r²SCAN": -104, "PBEsol": -89.1}, "core's_part_of_a_in_HSE06_MHz": 19.9, "axial_b_MHz": {"HSE06": -25.0, "DD-PBE0": -25.4, "r²SCAN": -24.7, "PBEsol": -23.0}, "principal_values_in_HSE06_MHz": [-156, -80.7, -80.5], "axis_of_b_in_HSE06": "0.66 -0.35 0.67", "quadrupole_coupling_eQVzz/h_MHz": {"HSE06": 1.75, "DD-PBE0": 1.75, "r²SCAN": 1.71, "PBEsol": 1.69}, "η_in_HSE06": 0.63}, {"nucleus": "²⁷Al", "count": 1, "place_Å": "-0.53 -0.64 -2.13", "from_the_nearest_atom_with_the_most_spin_Å": 2.28, "neighbours": "5 O at 1.79 to 1.95 Å", "spin_on_each_atom": {"HSE06": 0.059, "DD-PBE0": 0.06, "r²SCAN": 0.059, "PBEsol": 0.052}, "spin_in_its_sphere_in_HSE06": {"s": 0.015, "p": 0.017, "d": 0.006}, "isotropic_a_MHz": {"HSE06": 137, "DD-PBE0": 141, "r²SCAN": 134, "PBEsol": 126}, "axial_b_MHz": {"HSE06": 8.37, "DD-PBE0": 8.69, "r²SCAN": 8.42, "PBEsol": 7.16}, "principal_values_in_HSE06_MHz": [154, 129, 129], "axis_of_b_in_HSE06": "0.47 0.19 0.86", "quadrupole_coupling_eQVzz/h_MHz": {"HSE06": -9.2, "DD-PBE0": -9.17, "r²SCAN": -9.45, "PBEsol": -9.33}, "η_in_HSE06": 0.21}, {"nucleus": "²⁷Al", "count": 1, "place_Å": "-0.31 2.33 0.52", "from_the_nearest_atom_with_the_most_spin_Å": 2.41, "neighbours": "5 O at 1.77 to 2.10 Å", "spin_on_each_atom": {"HSE06": 0.044, "DD-PBE0": 0.045, "r²SCAN": 0.044, "PBEsol": 0.038}, "spin_in_its_sphere_in_HSE06": {"s": 0.009, "p": 0.01, "d": 0.004}, "isotropic_a_MHz": {"HSE06": 89.2, "DD-PBE0": 90.8, "r²SCAN": 83.3, "PBEsol": 83.3}, "axial_b_MHz": {"HSE06": 5.38, "DD-PBE0": 5.61, "r²SCAN": 5.34, "PBEsol": 4.53}, "principal_values_in_HSE06_MHz": [100.0, 83.9, 83.8], "axis_of_b_in_HSE06": "0.05 0.90 0.44", "quadrupole_coupling_eQVzz/h_MHz": {"HSE06": -6.81, "DD-PBE0": -6.85, "r²SCAN": -6.75, "PBEsol": -6.68}, "η_in_HSE06": 0.71}, {"nucleus": "²⁷Al", "count": 1, "place_Å": "2.25 0.85 -0.22", "from_the_nearest_atom_with_the_most_spin_Å": 2.41, "neighbours": "5 O at 1.77 to 1.99 Å", "spin_on_each_atom": {"HSE06": 0.036, "DD-PBE0": 0.037, "r²SCAN": 0.035, "PBEsol": 0.032}, "spin_in_its_sphere_in_HSE06": {"s": 0.007, "p": 0.008, "d": 0.003}, "isotropic_a_MHz": {"HSE06": 68.9, "DD-PBE0": 69.7, "r²SCAN": 64.0, "PBEsol": 65.5}, "axial_b_MHz": {"HSE06": 4.54, "DD-PBE0": 4.7, "r²SCAN": 4.51, "PBEsol": 3.88}, "principal_values_in_HSE06_MHz": [77.9, 64.4, 64.2], "axis_of_b_in_HSE06": "0.90 0.29 -0.34", "quadrupole_coupling_eQVzz/h_MHz": {"HSE06": 5.78, "DD-PBE0": 5.82, "r²SCAN": 5.66, "PBEsol": 5.67}, "η_in_HSE06": 0.93}, {"nucleus": "¹⁷O", "count": 1, "place_Å": "1.16 2.21 -0.98", "from_the_nearest_atom_with_the_most_spin_Å": 2.68, "neighbours": "4 Al at 1.84 to 2.10 Å", "spin_on_each_atom": {"HSE06": 0.03, "DD-PBE0": 0.031, "r²SCAN": 0.029, "PBEsol": 0.027}, "spin_in_its_sphere_in_HSE06": {"s": 0.005, "p": 0.017}, "isotropic_a_MHz": {"HSE06": -50.0, "DD-PBE0": -52.2, "r²SCAN": -46.1, "PBEsol": -43.2}, "core's_part_of_a_in_HSE06_MHz": 2.12, "axial_b_MHz": {"HSE06": -3.99, "DD-PBE0": -4.14, "r²SCAN": -3.86, "PBEsol": -3.51}, "principal_values_in_HSE06_MHz": [-57.9, -46.0, -45.9], "axis_of_b_in_HSE06": "0.41 0.76 -0.50", "quadrupole_coupling_eQVzz/h_MHz": {"HSE06": 2.17, "DD-PBE0": 2.17, "r²SCAN": 2.06, "PBEsol": 2.02}, "η_in_HSE06": 0.13}], "agreement_between_methods": {"about": "Each is against HSE06. The overlap is 1 − Σ|s − s′|/Σ(|s| + |s′|) over all atoms, and is 1 where their spins are the same. The counts and the mean are over the shells above that have a principal value of 5 MHz or more in HSE06, and the mean is of the changes' sizes, in the principal value whose axis lies nearest to that of HSE06's largest.", "DD-PBE0": {"overlap_of_the_atoms'_spins": 0.99, "shells_with_the_same_sign_of_a": "8 of 8", "same_strongest_shell": true, "mean_change_in_the_largest_principal_value_percent": 3}, "r²SCAN": {"overlap_of_the_atoms'_spins": 0.99, "shells_with_the_same_sign_of_a": "8 of 8", "same_strongest_shell": true, "mean_change_in_the_largest_principal_value_percent": 3}, "PBEsol": {"overlap_of_the_atoms'_spins": 0.96, "shells_with_the_same_sign_of_a": "8 of 8", "same_strongest_shell": true, "mean_change_in_the_largest_principal_value_percent": 10}}, "host_crystal": {"space_group": "R-3c", "primitive_cell_Å": ["-4.7596 0.0000 0.0000", "2.3798 -4.1219 0.0000", "-2.3798 1.3740 4.3321"], "supercell_matrix": [[-2, -3, -1], [0, 2, -1], [3, 0, -1]], "nearest_image_Å": 12.7}, "run_times": ["a rough start in PBEsol or PBEsol+U, an HSE06 relaxation, and the couplings in HSE06 and then in the three other methods, in VASP (191 atoms): 3,055 s on 16 vCPUs (Intel Xeon)."]}